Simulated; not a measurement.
{"formula": "LaCl3", "space_group": "P6_3/m", "property": "band gap", "method": {"name": "HSE06, without phonons or spin–orbit coupling, but for the values that name the coupling", "program": "dft", "known_error": "In our tests on ten ionic halides to which it gave 4 to 6 eV, HSE06 was 1.1 to 2.6 eV narrower than the measured band gap."}, "caution": "The crystal's structure or ground state is in some doubt; see the notes after the results.", "structure": {"cell": {"a": 7.461, "c": 4.37}, "sites": [["La", "2c", "1/3", "2/3", 0.25], ["Cl", "6h", 0.3861, 0.0859, 0.25]], "relaxed_in": "r²SCAN+rVV10", "starting_structure": "a calculated one from the Materials Project"}, "values": {"band_gap_eV": 5.77, "gap_type": "direct", "valence_top_at": "Γ", "conduction_bottom_at": "Γ", "least_direct_gap_eV": 5.77, "band_gap_with_spin_orbit_eV": 5.7}, "measured": ["Measured: band gap 7.0 eV.", "Measured: optical gap 6.53 eV (10 K, luminescence excitation spectrum)."], "ground_state": {"method": "r²SCAN+rVV10", "program": "dft", "energy_above_hull_meV_per_atom": 0, "band_gap_eV": 4.43, "magnetic_order": "none"}, "notes_on_the_results": {"notes": ["The valence bands are as high at M, to within 0.01 eV.", "The gap with spin–orbit coupling is HSE06's, less the 0.07 eV that the coupling takes from the gap in r²SCAN on this structure.", "The remaining notes are on the crystal's structure and ground state.", "Learned potentials relaxed some other structures of this formula and put them higher, and DFT didn't calculate them, so one may still be lower."]}, "run_times": {"this_property": ["HSE06 single point with band energies (8 atoms, 45 k-points, bands at 4 k-points): 11 s on 16 vCPUs (AMD EPYC).", "r²SCAN single point, 2 runs (8 atoms): 5 s (54 k-points) and 7 s (225 k-points) on 4 vCPUs (AMD EPYC).", "r²SCAN single point with band energies, 2 runs (8 atoms, 54 k-points): 6 s (bands at 13 k-points) and 10 s (bands at 50 k-points) on 4 vCPUs (AMD EPYC).", "r²SCAN+SOC single point with band energies (8 atoms, 54 k-points, with a search for the band edges over many further k-points): 7 s on 16 vCPUs (AMD EPYC).", "Together these used 6.7 vCPU-minutes.", "Of these, the runs added for a study of the band edges with spin–orbit coupling (methods run: r²SCAN, r²SCAN+SOC) used 3.7 vCPU-minutes.", "A calculation may also rest on runs that weren't added for it."]}}